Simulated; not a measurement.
{"formula": "Ti4CrFe3", "space_group": "P4/mmm", "property": "Bader charges", "method": {"name": "r²SCAN, with Bader's analysis of the density", "program": "our DFT code", "known_error": "In our tests on over 100 crystals, our DFT code's and VASP's mean charges of an element differed by 0.01 e in the median, and by about 0.3 e at most, in perchlorates, where our DFT code's match a calculation with all the electrons."}, "notes": ["Sites are numbered by element in the order of the structure's list, and are given only where an element's atoms differ by 0.05 e or more.", "A Bader charge is not an oxidation state: in a salt it's usually smaller, and in an alloy it also counts how the atoms share the space.", "Our own script averages the atoms' charges, and gives any maximum of the density on a bond between two like atoms of a non-metal or metalloid to those atoms.", "Electrons between the atoms, as in an electride, count as an atom's unless the density has a maximum there.", "The remaining notes are on the crystal's structure and ground state.", "r²SCAN puts the magnetic metals Cr, Fe and Co too low in energy beside many of their compounds, so one that has been made can seem unstable, most of all where that element is among its competing phases.", "r²SCAN can give a metal moments that are too large, or that the real one lacks, and can choose the wrong order."], "values": {"mean_charges_e": {"Ti": 1.22, "Cr": -0.85, "Fe": -1.34}, "charges_of_unlike_sites_e": {"Ti1": 1.13, "Ti2": 1.3, "Fe1": -1.3, "Fe2": -1.36}, "mean_basin_volumes_Å3": {"Ti": 9.8, "Cr": 16.5, "Fe": 16.3}}, "structure": {"cell": {"a": 2.956, "c": 12.007}, "sites": [["Ti", "2g", 0, 0, 0.1335], ["Ti", "2g", 0, 0, 0.3777], ["Cr", "1c", 0.5, 0.5, 0], ["Fe", "1d", 0.5, 0.5, 0.5], ["Fe", "2h", 0.5, 0.5, 0.2567]], "relaxed_in": "r²SCAN", "starting_structure": "a calculated one from the Alexandria database"}, "ground_state": {"method": "r²SCAN", "program": "our DFT code", "energy_above_hull_meV_per_atom": 34, "magnetic_order": "antiferromagnetic"}, "run_times": {"this_property": ["Our DFT code, r²SCAN single point with Bader charges (16 atoms, 576 k-points, spin-polarised): 45 s on 16 vCPUs (AMD EPYC)."]}}